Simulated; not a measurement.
{"formula": "TaPd4Cu", "space_group": "C2/m", "property": "Bader charges", "method": {"name": "r²SCAN, with Bader's analysis of the density", "program": "our DFT code", "known_error": "In our tests on over 100 crystals, our DFT code's and VASP's mean charges of an element differed by 0.01 e in the median, and by about 0.3 e at most, in perchlorates, where our DFT code's match a calculation with all the electrons."}, "notes": ["A Bader charge is not an oxidation state: in a salt it's usually smaller, and in an alloy it also counts how the atoms share the space.", "Our own script averages the atoms' charges, and gives any maximum of the density on a bond between two like atoms of a non-metal or metalloid to those atoms.", "Electrons between the atoms, as in an electride, count as an atom's unless the density has a maximum there.", "The values leave out spin–orbit coupling."], "structure": {"cell": {"a": 9.18, "b": 3.625, "c": 5.613, "beta": 108.93}, "sites": [["Ta", "2a", 0, 0, 0], ["Pd", "4i", 0.3382, 0, 0.1721], ["Pd", "4i", 0.3462, 0, 0.6691], ["Cu", "2c", 0, 0, 0.5]], "relaxed_in": "r²SCAN", "starting_structure": "a calculated one from the Alexandria database"}, "values": {"mean_charges_e": {"Ta": 1.62, "Pd": -0.43, "Cu": 0.12}, "mean_basin_volumes_Å3": {"Ta": 12.7, "Pd": 16.0, "Cu": 11.6}}, "ground_state": {"method": "r²SCAN", "program": "our DFT code", "energy_above_hull_meV_per_atom": 26, "magnetic_order": "none"}, "run_times": {"this_property": ["Our DFT code, r²SCAN single point with Bader charges (6 atoms, 972 k-points): 37 s on 4 vCPUs (AMD EPYC)."]}}